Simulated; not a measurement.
{"formula": "ZnSe", "space_group": "F-43m", "property": "relaxed structure and ground state", "method": {"name": "rev-vdW-DF2", "program": "VASP 6.6.1", "in_general": "The crystal is relaxed with density functional theory in VASP, a plane-wave PAW code, using rev-vdW-DF2, a nonlocal van der Waals functional, with spin. DFT starts from a learned potential's guess (PET-MAD or PET-OMat) where that lies near the starting structure, and from the starting structure too where the guess goes far. A few collinear magnetic orders are tried wherever a moment survives, and the relaxation keeps the starting symmetry unless such an order lowers it. All this is at 0 K, for perfectly ordered crystals, without zero-point energy, spin–orbit coupling or a Hubbard U. VASP gives the energies, forces and stresses, and our own optimiser moves the atoms and the cell, with the stress corrected for the finite cutoff."}, "values": {"volume_Å3_per_atom": 23.12, "density_g_per_cm3": 5.18, "formation_energy_eV_per_atom": -0.689, "band_gap_eV": 1.08, "least_direct_gap_eV": 1.08, "magnetic_order": "none"}, "structure": {"cell": {"a": 5.698}, "sites": [["Zn", "4a", 0, 0, 0], ["Se", "4c", 0.25, 0.25, 0.25]], "relaxed_in": "rev-vdW-DF2", "starting_structure": "a measured one from the Crystallography Open Database", "before_relaxation": {"space_group": "F-43m", "cell": {"a": 5.668}, "sites": [["Zn", "4a", 0, 0, 0], ["Se", "4c", 0.25, 0.25, 0.25]]}}, "measured": ["Measured at an unlisted temperature: a = 5.668 Å (Wyckoff, Crystal Structures, volume 1, 1963; COD 9008857). The relaxed volume is 1.6% larger."], "notes_on_the_results": {"notes": ["Relaxed ZnSe: space group F-43m, 2 atoms in the primitive cell, 23.12 Å³ per atom, 5.18 g/cm³", "Neighbours: Zn has 4 Se at 2.47 Å [ZnSe₄ tetrahedron]. Se has 4 Zn at 2.47 Å.", "Formation energy: −0.689 eV per atom, from hcp Zn (space group P6_3/mmc) and trigonal Se (space group P3_121).", "Magnetism: no moments survive from a start with parallel spins.", "Band gap (rev-vdW-DF2): 1.08 eV, direct, at Γ."]}, "run_times": {"this_calculation": ["VASP, rev-vdW-DF2 single point, 2 runs (2 atoms): 8 s (5×5×5 k-mesh, spin-polarised, light settings) and 8 s (432 k-points) on 16 vCPUs (AMD EPYC).", "The learned potential PET-OMat, finite-difference Hessian to precondition DFT's relaxation (2 atoms): 10 s on 4 vCPUs (AMD EPYC).", "VASP, rev-vdW-DF2 relaxation (2 atoms, 5×5×5 k-mesh, 3 steps): 19 s on 16 vCPUs (AMD EPYC).", "VASP, rev-vdW-DF2 single point with band energies (2 atoms, 6×6×6 k-mesh, bands at 53 k-points): 21 s on 16 vCPUs (AMD EPYC).", "Together these used 16 vCPU-minutes."]}}